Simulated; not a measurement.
{"subject": "Diffusion of one Hf adatom at a B step (with a triangular microfacet) of Hf(0001)", "series": ["Adatoms at a B step (with a triangular microfacet) of Hf(0001), in which the adatom changes", "Hf adatoms at a B step (with a triangular microfacet) of metals' close-packed faces, in which the substrate's metal changes", "Metals' own adatoms at a B step (with a triangular microfacet) of metals' close-packed faces, in which the metal changes"], "substrate": "The cell has Hf₁₀₈ and one adatom, in 9.48 × 22.45 Å at 90°, and is 26.1 Å high. It was cut from the hcp crystal (a = 3.160 Å in PBEsol, and r²SCAN+rVV10's c/a of 1.577), with close-packed rows along x, and its lowest 54 atoms are held. The slab is the vicinal (1 0 -1 8) face, whose straight steps have no kinks and lie only four or five rows apart. The clean slab was relaxed in each semilocal method, also from one random shake, which found nothing lower by over 0.02 eV. No other reconstruction was tried, whatever the real face does.", "method": {"PBEsol": "Plane-wave PAW in the DFT code, with a cutoff of 420 eV (the middle of a smooth one), 4 × 2 k-points shifted off Γ, Gaussian smearing of 0.15 eV extrapolated to zero, and a dipole correction. Spin is collinear, with a free moment. Each site and saddle is converged to 0.03 eV/Å on DFT's own forces, and each saddle's DFT curvature along its path is negative or nearly zero, unless a doubt says otherwise. Forces had an SCF tolerance of 1e-6 eV an atom, which is looser than the default. Each energy had the default, and the program's search for lower electronic states. In a magnetic slab that search keeps the order of the slab's moments.", "r²SCAN+rVV10": "Converged in the same way at its own lattice constant (+0.8%), with a cutoff of 450 eV. Its points began at PBEsol's, and it had no search of its own for other sites or paths.", "RPBE": "Converged in the same way at its own lattice constant (+2.3%), with a cutoff of 420 eV. Its points began at PBEsol's, and it had no search of its own for other sites or paths.", "search": "The learned potential PET-MAD-S v1.6.0 and then PET-OMAD-S v1.0.0, corrected to this case's 67 PBEsol points, proposed the structures. From 24 unlike places it found 5 sites and traced 5 paths between sites, and 4 exchanges with one surface atom, of which DFT followed the lowest if it came within about 0.6 eV of the hops. Every energy here is DFT's, but which sites a saddle joins, and the stability of each point in other directions, rest on that corrected potential.", "left_out": "The energies have no zero-point or thermal part, and no spin–orbit coupling. The cell is neutral, and the surface has no defects but those named."}, "known_errors": ["Against 5 measured barriers along steps, r²SCAN+rVV10's median error is 35% (0.27 eV), and against 10 measured Ehrlich–Schwoebel barriers it is 0.15 eV (120% of their mean size), with 0.68 eV the worst. PBEsol's are 39% and 136%, and RPBE's 30% and 98%. Always guessing the median measured value would err by 18% and 0.05 eV (44%), so both miss our marks. It was noticed afterwards that one measured descent probably counts from a trap at the step's brink. Counted so, r²SCAN+rVV10's median error falls to 0.10 eV (85%), which still misses. Real steps have kinks, at which descent can be easier. On flat faces, mostly of metals, r²SCAN+rVV10's barriers have a median error of 26% against 87 measurements, which misses our mark of 20%.", "Against 26 measured adsorption energies of metal atoms, nearly all on metals, r²SCAN+rVV10's median error is 26% (0.53 eV; always guessing the measured median gives 15%), and it binds too strongly in 21. That misses our mark of 10%.", "A harder search from other starts, begun on another potential, was made for 7 random cases of this sort (1 slower one had not ended, and may do worse). It changed none of 27 barriers by over 0.03 eV, and 1 more had a value in only one of the searches. Rearranged structures are only met by chance, and it met one over 0.1 eV below the usual search's lowest in none of those cases.", "In 4 random cases at steps, one more layer with a finer k-mesh and more vacuum changed barriers by a mean of 0.02 eV (4% of their mean size) and at most 0.05 eV, and adsorption energies by a mean of 0.01 eV (1% or less of their mean size) and at most 0.01 eV. It changed one case's Ehrlich–Schwoebel barriers by more, from +0.09 to -0.06 eV by a hop, and from -0.07 to -0.16 by exchange. Wider terraces weren't tried. "], "meanings": "An adsorption energy is from the clean slab and the free atom, and is negative where the atom binds. The terrace's hop runs along the step, between the first and second rows behind the edge's own. A barrier for descending counts from the lowest site at the brink, or from the terrace's if the brink has none. An Ehrlich–Schwoebel barrier is the descent's saddle less that of the terrace's hop. In an exchange the adatom takes the place of an atom of the edge, and pushes it out to the step's foot. Exchange on the terrace and along the foot isn't covered, though on some (100) faces it is the terrace's easier move.", "doubts": ["Some of these results are doubtful; see the notes after them."], "energies_eV": {"barrier for hopping on the terrace": {"PBEsol": 0.063, "r²SCAN+rVV10": 0.095}, "barrier for hopping along the step's foot": {"PBEsol": 0.064, "r²SCAN+rVV10": 0.1, "RPBE": 0.047}, "barrier for descending by a hop": {"PBEsol": 1.548, "r²SCAN+rVV10": 1.53, "RPBE": 1.383}, "Ehrlich–Schwoebel barrier, by a hop": {"PBEsol": 1.513, "r²SCAN+rVV10": 1.429, "RPBE": 1.356}, "barrier for descending by exchange": {"PBEsol": 0.116, "r²SCAN+rVV10": 0.359, "RPBE": 0.239}, "Ehrlich–Schwoebel barrier, by exchange": {"r²SCAN+rVV10": 0.258, "RPBE": 0.212}, "energy at the step's foot, from the terrace": {"r²SCAN+rVV10": -1.141}, "adsorption energy at the step's foot": {"PBEsol": -6.596, "r²SCAN+rVV10": -6.203, "RPBE": -5.425}}, "not_found": ["RPBE lacks a value where a point relaxed away to another place."], "agreement_between_methods": ["The barrier for hopping along the step's foot spans 0.053 eV among these 3 methods, or 75% of their mean size.", "The adsorption energy at the step's foot spans 1.171 eV among these 3 methods, or 19% of their mean size.", "Of descent by a hop and descent by exchange, descent by exchange is lower in PBEsol, r²SCAN+rVV10 and RPBE.", "They agree on the sign of each energy that more than one of them gives."], "rates_per_second": {"about": "At 25, 100, 250 and 400 °C, for crossing one copy of that saddle from the site that its barrier counts from, by transition-state theory with no tunnelling or recrossing. Every method takes PBEsol's prefactors, which treat the adatom alone, on a held slab, as a quantum harmonic oscillator. The prefactors haven't been checked against measurements, and an error of 0.1 eV in a barrier changes a rate 49-fold at 25 °C and 5.6-fold at 400 °C.", "hopping on the terrace": {"prefactor": "1.0e12, 1.0e12, 1.0e12, 1.0e12 (from vibrations of 0.9, 1.6 and 3.7 THz at the site, and 1.4 and 3.7 THz across the saddle)", "note": "The barrier is under 3 kT from 25 °C in PBEsol, and from 100 °C in r²SCAN+rVV10. The motion is then no longer by separate hops, and the rate is only a scale.", "PBEsol": "8.7e10, 1.4e11, 2.5e11, 3.4e11", "r²SCAN+rVV10": "2.5e10, 5.2e10, 1.2e11, 2.0e11", "fastest_over_slowest": "3.5, 2.7, 2, 1.7"}, "hopping along the step's foot": {"prefactor": "1.6e12, 1.6e12, 1.6e12, 1.6e12 (from vibrations of 1.4, 3.1 and 3.5 THz at the site, and 2.7 and 3.4 THz across the saddle)", "note": "The barrier is under 3 kT from 25 °C in PBEsol and RPBE, and from 250 °C in r²SCAN+rVV10. The motion is then no longer by separate hops, and the rate is only a scale.", "PBEsol": "1.3e11, 2.1e11, 3.8e11, 5.2e11", "r²SCAN+rVV10": "3.2e10, 7.0e10, 1.7e11, 2.8e11", "RPBE": "2.5e11, 3.6e11, 5.5e11, 7.0e11", "fastest_over_slowest": "7.9, 5.2, 3.2, 2.5"}, "descending by a hop": {"prefactor": "1.1e12, 1.1e12, 1.1e12, 1.1e12 (from vibrations of 0.9, 1.8 and 3.8 THz at the site, and 1.7 and 3.2 THz across the saddle)", "PBEsol": "7.8e-15, 1.4e-9, 1.4e-3, 2.9e0", "r²SCAN+rVV10": "1.6e-14, 2.5e-9, 2.1e-3, 4.0e0", "RPBE": "4.8e-12, 2.4e-7, 5.4e-2, 5.0e1", "fastest_over_slowest": "6.2e2, 1.7e2, 39, 17"}, "descending by exchange": {"prefactor": "1.0e12, 1.0e12, 1.0e12, 1.0e12 (assumed to be that for hopping on the terrace, so these rates may be tenfold off or more)", "note": "The barrier is under 3 kT from 250 °C in PBEsol. The motion is then no longer by separate hops, and the rate is only a scale.", "PBEsol": "1.1e10, 2.7e10, 7.7e10, 1.4e11", "r²SCAN+rVV10": "8.6e5, 1.4e7, 3.5e8, 2.1e9", "RPBE": "9.2e7, 6.0e8, 5.0e9, 1.6e10", "fastest_over_slowest": "1.3e4, 1.9e3, 2.2e2, 66"}}, "sites_and_saddles_in_PBEsol": {"terrace site": {"nearest_neighbours_A": "2 Hf at 2.77, 1 Hf at 3.18", "distance_beyond_the_edge's_row_A": -4.07, "height_over_the_edge's_row_A": 2.2, "most_displaced_atom_of_the_slab": "Hf, by 0.17 Å", "adatom's_Hirshfeld_moment_muB": 0.0, "change_in_the_work_function_eV": -0.26, "atoms_around_the_adatom_A": "Hf 0.00 0.00 0.00; Hf -0.93 -0.80 -2.48; Hf 0.66 1.91 -1.89; Hf 2.10 -0.79 -2.26; Hf -2.42 1.79 -1.66; Hf 3.82 1.85 -1.67"}, "saddle on the terrace": {"energy_over_the_terrace_site_eV": 0.063, "nearest_neighbours_A": "1 Hf at 2.69, 2 Hf at 2.96", "distance_beyond_the_edge's_row_A": -4.05, "height_over_the_edge's_row_A": 2.19, "most_displaced_atom_of_the_slab": "Hf, by 0.24 Å", "adatom's_Hirshfeld_moment_muB": 0.0, "change_in_the_work_function_eV": -0.26, "adatom's_rough_share_of_the_motion_along_the_path": 0.85, "atoms_around_the_adatom_A": "Hf 0.00 0.00 0.00; Hf 0.00 -0.81 -2.56; Hf -1.54 1.81 -1.77; Hf 1.54 1.81 -1.77; Hf -3.03 -0.86 -2.22; Hf 3.03 -0.86 -2.22"}, "site at the brink": {"energy_over_the_terrace_site_eV": 0.028, "nearest_neighbours_A": "1 Hf at 2.65, 1 Hf at 2.88, 1 Hf at 3.03", "distance_beyond_the_edge's_row_A": -1.48, "height_over_the_edge's_row_A": 2.13, "most_displaced_atom_of_the_slab": "Hf, by 0.29 Å", "adatom's_Hirshfeld_moment_muB": 0.0, "change_in_the_work_function_eV": -0.23, "atoms_around_the_adatom_A": "Hf 0.00 0.00 0.00; Hf 0.24 -0.68 -2.55; Hf -1.26 1.95 -1.71; Hf 1.70 1.88 -1.66; Hf -2.79 -0.59 -2.11; Hf 3.32 -0.62 -2.13"}, "saddle of the descent by a hop": {"energy_over_the_terrace_site_eV": 1.576, "nearest_neighbours_A": "1 Hf at 2.74, 1 Hf at 2.75", "distance_beyond_the_edge's_row_A": 1.16, "height_over_the_edge's_row_A": 1.83, "most_displaced_atom_of_the_slab": "Hf, by 0.09 Å", "adatom's_Hirshfeld_moment_muB": 0.62, "change_in_the_work_function_eV": -0.14, "adatom's_rough_share_of_the_motion_along_the_path": 0.86, "atoms_around_the_adatom_A": "Hf 0.00 0.00 0.00; Hf 1.59 -0.74 -2.11; Hf -1.60 -0.74 -2.10; Hf -0.01 -3.36 -2.50; Hf -0.01 0.70 -4.15; Hf 1.57 3.32 -3.49; Hf -1.59 3.32 -3.49"}, "saddle of the descent by exchange": {"energy_over_the_terrace_site_eV": 0.144, "nearest_neighbours_A": "1 Hf at 2.69, 1 Hf at 2.89, 1 Hf at 2.90", "distance_beyond_the_edge's_row_A": -1.02, "height_over_the_edge's_row_A": 1.61, "most_displaced_atom_of_the_slab": "Hf, by 0.98 Å, with its neighbours 1 Hf at 2.69, 2 Hf at 2.81, 2 Hf at 2.94, 1 Hf at 3.10 Å", "adatom's_Hirshfeld_moment_muB": 0.0, "change_in_the_work_function_eV": -0.16, "adatom's_rough_share_of_the_motion_along_the_path": 0.17, "atoms_around_the_adatom_A": "Hf 0.00 0.00 0.00; Hf 0.00 2.32 -1.36; Hf -1.67 -1.48 -1.85; Hf 1.67 -1.48 -1.85; Hf -2.72 1.20 -1.31; Hf 2.72 1.20 -1.30; Hf 0.00 0.18 -3.60"}, "site at the step's foot": {"nearest_neighbours_A": "1 Hf at 2.77, 1 Hf at 2.80, 1 Hf at 2.85, 1 Hf at 3.26", "distance_beyond_the_edge's_row_A": 2.5, "height_over_the_edge's_row_A": -0.2, "most_displaced_atom_of_the_slab": "Hf, by 0.29 Å", "adatom's_Hirshfeld_moment_muB": 0.0, "change_in_the_work_function_eV": -0.04, "atoms_around_the_adatom_A": "Hf 0.00 0.00 0.00; Hf -0.67 1.73 -2.05; Hf -0.59 -2.72 -0.28; Hf 0.89 -1.11 -2.47; Hf -2.13 -1.02 -2.25; Hf 2.40 1.49 -1.77; Hf 2.42 -2.37 -0.30"}, "saddle along the step's foot": {"energy_over_the_terrace_site_eV": -1.116, "nearest_neighbours_A": "1 Hf at 2.85, 1 Hf at 2.91, 1 Hf at 2.96, 1 Hf at 3.01, 1 Hf at 3.05", "distance_beyond_the_edge's_row_A": 2.58, "height_over_the_edge's_row_A": -0.09, "most_displaced_atom_of_the_slab": "Hf, by 0.12 Å", "adatom's_Hirshfeld_moment_muB": 0.0, "change_in_the_work_function_eV": -0.03, "adatom's_rough_share_of_the_motion_along_the_path": 0.74, "atoms_around_the_adatom_A": "Hf 0.00 0.00 0.00; Hf -0.15 -1.16 -2.59; Hf 1.40 1.54 -2.04; Hf 1.36 -2.59 -0.43; Hf -1.69 1.50 -1.99; Hf -1.67 -2.52 -0.43; Hf 3.01 -1.15 -2.49"}}, "clean_surface": {"work_function_eV": {"PBEsol": 4.03, "r²SCAN+rVV10": 4.02, "RPBE": 3.82}, "largest_Hirshfeld_moment_of_an_atom_muB": {"PBEsol": 0.0, "r²SCAN+rVV10": 0.84, "RPBE": 0.0}}, "free_atom": {"moment_muB": {"PBEsol": 2.0, "r²SCAN+rVV10": 2.0, "RPBE": 2.0}}, "notes_on_the_results": {"doubts": ["The search in PBEsol ended with a site or path that DFT hadn't converged and that might change a barrier.", "At the saddle along the step's foot the curvature along the estimated path is +0.27 eV/Å² in PBEsol, so it may be a shallow dip beside a slightly higher saddle.", "For the saddle on the terrace, saddle of the descent by exchange, site at the step's foot and saddle along the step's foot, the program warned in RPBE that it couldn't confirm the electronic state as the lowest.", "The clean slab is magnetic in r²SCAN+rVV10 (up to 0.84 μB on an atom), but not in PBEsol and RPBE. That magnetism may be an error of the functional, which its values then carry."]}, "run_times": ["r²SCAN+rVV10 relaxation of a bulk metal in the DFT code (2 atoms): 16 s on 8 vCPUs (AMD EPYC).", "r²SCAN+rVV10 relaxation of a clean slab (108 atoms): 656 s on one H100.", "PBEsol relaxation of a bulk metal in the DFT code (2 atoms): 10 s on 8 vCPUs (AMD EPYC).", "PBEsol relaxation of a clean slab, 2 runs (108 atoms): 37 to 56 s each on one H100.", "search for sites and paths on the learned potential PET-MAD-S v1.6.0 (109 atoms): 573 s on 8 vCPUs (AMD EPYC).", "PBEsol single points that steer the search in the DFT code, 12 runs (109 atoms): 273 to 1,018 s each on 32 vCPUs (AMD EPYC, Intel Xeon, Intel Xeon 6975P-C).", "search for sites and paths on the learned potential PET-OMAD-S v1.0.0, corrected to the DFT points so far, 5 runs (109 atoms): 317 to 584 s each on 8 vCPUs (AMD EPYC).", "PBEsol points that settle a minimum, and its search for lower states, in the DFT code, 4 runs (109 atoms): 1,453 to 2,561 s each on 32 vCPUs (AMD EPYC 9755, Intel Xeon 6975P-C).", "PBEsol points that settle a saddle, and its search for lower states, in the DFT code, 7 runs (109 atoms): 2,329 to 3,194 s each on 32 vCPUs (AMD EPYC 9755, Intel Xeon 6975P-C).", "PBEsol points that settle a saddle, and its search for lower states, in the DFT code (109 atoms): 140 s on one H100.", "PBEsol single point of a clean slab, with the search for lower states, in the DFT code (108 atoms): 53 s on one H100.", "PBEsol states of a free atom in the DFT code (1 atoms): 22 s on 8 vCPUs (AMD EPYC).", "PBEsol single points for the adatom's vibrations in the DFT code, 5 runs (109 atoms): 1,775 to 2,055 s each on 16 vCPUs (AMD EPYC 9755, Intel Xeon 6975P-C).", "PBEsol single points for the adatom's vibrations in the DFT code (109 atoms): 89 s on one H100.", "r²SCAN+rVV10 single point of a clean slab, with the search for lower states, in the DFT code (108 atoms): 179 s on one H100.", "r²SCAN+rVV10 states of a free atom in the DFT code (1 atoms): 61 s on 8 vCPUs (AMD EPYC).", "r²SCAN+rVV10 points that settle a minimum, and its search for lower states, in the DFT code, 3 runs (109 atoms): 8,847 to 9,992 s each on 32 vCPUs (Intel Xeon 6975P-C).", "r²SCAN+rVV10 points that settle a saddle, and its search for lower states, in the DFT code, 5 runs (109 atoms): 7,754 to 19,376 s each on 32 vCPUs (AMD EPYC 9755, Intel Xeon 6975P-C).", "r²SCAN+rVV10 points that settle a saddle, and its search for lower states, in the DFT code (109 atoms): 588 s on one H100.", "RPBE relaxation of a bulk metal in the DFT code (2 atoms): 22 s on 8 vCPUs (AMD EPYC).", "RPBE relaxation of a clean slab, 2 runs (108 atoms): 85 to 247 s each on one H100.", "RPBE single point of a clean slab, with the search for lower states, in the DFT code (108 atoms): 235 s on one H100.", "RPBE states of a free atom in the DFT code (1 atoms): 27 s on 8 vCPUs (AMD EPYC).", "RPBE points that settle a minimum, and its search for lower states, in the DFT code, 3 runs (109 atoms): 7,594 to 9,791 s each on 32 vCPUs (AMD EPYC 9755, Intel Xeon 6975P-C).", "RPBE points that settle a saddle, and its search for lower states, in the DFT code, 5 runs (109 atoms): 6,724 to 10,741 s each on 32 vCPUs (AMD EPYC 9755, Intel Xeon 6975P-C).", "RPBE points that settle a saddle, and its search for lower states, in the DFT code (109 atoms): 230 s on one H100."]}